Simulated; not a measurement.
{"formula": "BaEuSn", "space_group": "Pnma", "property": "magnetic ground state among collinear orders", "method": {"name": "r²SCAN", "program": "dft", "known_error": "On compounds whose moments are Eu's in our tests, it told rightly whether a magnet has a net moment or is an antiferromagnet in 40 of 65, gave a net moment to 25 of the 51 antiferromagnets, and gave moments to all 6 that have no magnetic order. Its competing phases and elements may have used any of our builds. Put on one zero, their energies agreed within 0.13 meV per atom in nine of ten, but about one magnetic run in fifty ended in another state."}, "notes": ["The moments are spins alone, and a site's is that within a sphere whose radius is about 0.4 of its atom's shortest bond.", "The values with spin–orbit coupling rest on a further run, with no atom moved and the spins started along c. All the others leave it out.", "r²SCAN puts Eu's filled 4f levels too high, which narrows the gap of a compound of divalent Eu or closes it, and its volume can be 5% too small."], "caution": "Some of these results are doubtful; see the notes after them.", "structure": {"cell": {"a": 8.934, "b": 5.384, "c": 9.937}, "sites": [["Ba", "4c", 0.0222, 0.25, 0.1813], ["Eu", "4c", 0.144, 0.25, 0.5755], ["Sn", "4c", 0.2697, 0.25, 0.8922]], "relaxed_in": "r²SCAN", "starting_structure": "a calculated one from the Alexandria database"}, "values": {"magnetic_order": "antiferromagnetic", "kind_of_order_is_decided_in_this_method": true, "net_moment_μB_per_formula_unit": 0.0, "site_moments_μB": {"Eu": [6.95, -6.95], "Sn": [0.03, -0.03]}, "with_spin_orbit": {"sizes_of_spin_moments_μB": {"Eu": 6.92}}, "without_it_on_the_same_k_points": {"sizes_of_spin_moments_μB": {"Eu": 6.95}}, "list_of_orders": [{"order": "the ground state's order (spins opposed in none of the Eu–Eu pairs at 4.02 Å and all at 5.65 Å)", "energy_meV_per_magnetic_atom": -9.0}, {"order": "spins opposed in half of the Eu–Eu pairs at 4.02 Å and all at 5.65 Å", "energy_meV_per_magnetic_atom": -6.6}, {"order": "spins opposed in half of the Eu–Eu pairs at 4.02 Å and half at 5.65 Å", "energy_meV_per_magnetic_atom": -5.1}, {"order": "spins opposed in half of the Eu–Eu pairs at 4.02 Å and none at 5.65 Å", "energy_meV_per_magnetic_atom": -3.9}, {"order": "spins opposed in all of the Eu–Eu pairs at 4.02 Å and none at 5.65 Å", "energy_meV_per_magnetic_atom": -1.5}, {"order": "parallel spins", "energy_meV_per_magnetic_atom": 0}]}, "ground_state": {"method": "r²SCAN", "program": "dft", "energy_above_hull_meV_per_atom": 0}, "notes_on_the_results": {"notes": ["By their coarse meshes of k-points, the list's energies can be several meV off.", "Spins are parallel out to 5.38 Å, and opposed in all of the Eu–Eu pairs at 5.66 Å and in all at 5.96 Å. The spins form (100) layers 1.9 to 2.6 Å apart, two up and two down.", "This is the lowest state found from ten collinear starts. The list's distances and energies, per Eu, are from rougher runs with fewer k-points, on the structure relaxed from parallel spins. With the two compared states relaxed and with the full k-points, this state lies 9.1 meV per Eu below parallel spins. The list leaves out further states, from −3.5 up.", "In r²SCAN, a gap as narrow as this crystal's is often half the real one, or less."]}}